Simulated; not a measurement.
{"formula": "TiWZn", "space_group": "P4/nmm", "property": "plasma frequency and Fermi velocity", "method": {"name": "r²SCAN", "program": "The DFT code and BoltzTraP2 26.3.1", "known_error": "In our tests on 28 metals, its plasma frequencies missed the measured ones by 13% in the median and were mostly too high, most of all in the magnets Fe and FeSn, at 1.7 and 2.6 times the measured."}, "notes": ["BoltzTraP2 interpolated the bands from 528 irreducible k-points. The sums over the Fermi surface are at 300 K, without spin–orbit coupling. The plasma frequency is Drude's, unscreened. All electrons are taken to have one mean free path λ, which isn't calculated. Correlations that make electrons heavier are left out."], "structure": {"origin_choice": 2, "cell": {"a": 3.138, "c": 9.548}, "sites": [["Ti", "2c", 0.25, 0.25, 0.2458], ["W", "2c", 0.25, 0.25, 0.9192], ["Zn", "2c", 0.25, 0.25, 0.572]], "relaxed_in": "r²SCAN", "starting_structure": "a calculated one from the Alexandria database"}, "values": {"plasma_frequency_eV": 2.41, "rms_fermi_velocity_1e5_m_per_s": 2.21, "resistivity_times_mean_free_path_1e-16_ohm_m2": 21.6, "lowest_plasma_frequency_eV": 1.38, "highest_plasma_frequency_eV": 2.79, "resistivity_times_mean_free_path_along_best_axis_1e-16_ohm_m2": 17.1, "resistivity_times_mean_free_path_along_worst_axis_1e-16_ohm_m2": 45.9}, "ground_state": {"method": "r²SCAN", "program": "dft", "energy_above_hull_meV_per_atom": 135, "magnetic_order": "none"}, "notes_on_the_results": {"notes": ["The plasma frequency is 2.79 eV in the ab plane and 1.38 along c, with a root mean square of 2.41. On their own k-mesh, these sums have 0.71 states per eV and atom at the Fermi level.", "The resistivity times λ is 17.1 × 10⁻¹⁶ Ω m² in the ab plane and 45.9 along c, with a harmonic mean of 21.6."]}, "run_times": {"this_property": ["r²SCAN single point with band energies, 4 runs (6 atoms, 486 k-points): from 19 s (bands at 216 k-points) to 35 s (bands at 320 k-points) on 4 vCPUs (Intel Xeon), summing to 1.8 min.", "r²SCAN single point with band energies (6 atoms, 486 k-points, bands at 528 k-points): 4 s on 16 vCPUs (AMD EPYC).", "BoltzTraP2, band interpolation and Boltzmann transport, 3 runs (6 atoms, 7 bands): from 5 s (90 irreducible k-points) to 5 s (528 irreducible k-points) on 4 vCPUs (Intel Xeon), summing to 15 s.", "Together these used 9.2 vCPU-minutes."]}}